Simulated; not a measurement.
{"formula": "GeSb2Te4", "space_group": "R-3m", "property": "relaxed structure and formation energy", "method": {"name": "r²SCAN+rVV10", "program": "dft", "known_error": "On layered crystals in our tests, it missed measured formation enthalpies by 0.08 eV per atom and volumes by 1.9% on average. Its competing phases and elements may have used one too. Put on one zero, their energies agreed within 0.13 meV per atom in nine of ten, but about one magnetic run in fifty ended in another state."}, "notes": ["A learned potential took the relaxation's first steps, and DFT finished it. No distortion of lower symmetry was looked for, except any that an order of spins or orbitals brings, so the crystal may be unstable against one.", "The hull is built from a list of measured and predicted phases of these elements, in the same method. Most of those were relaxed by a learned potential and then loosely by DFT, which in a few left the potential's cell as it was.", "A label such as Te1 counts that element's sites, in the structure's order.", "The formation energy is relative to diamond Ge, rhombohedral Sb and trigonal Te.", "Without spin–orbit coupling, a narrow gap in r²SCAN+rVV10 of a compound of Sb, Te, Hg or Tl can be too wide as well as too narrow.", "With spin–orbit coupling a gap in r²SCAN+rVV10 is usually too narrow, so it needn't be nearer the real one than the gap without."], "caution": "Some of these results are doubtful; see the notes after them.", "structure": {"cell": {"a": 4.26, "c": 41.382}, "sites": [["Ge", "3a", 0, 0, 0], ["Sb", "6c", 0, 0, 0.4224], ["Te", "6c", 0, 0, 0.1302], ["Te", "6c", 0, 0, 0.2928]], "relaxed_in": "r²SCAN+rVV10", "before_relaxation": {"source": "a calculated one from the Alexandria database", "space_group": "R-3m", "cell": {"a": 4.305, "c": 42.131}, "sites": [["Ge", "3a", 0, 0, 0], ["Sb", "6c", 0, 0, 0.4217], ["Te", "6c", 0, 0, 0.129], ["Te", "6c", 0, 0, 0.2929]]}}, "values": {"formation_energy_eV_per_atom": -0.105, "energy_above_hull_meV_per_atom": 8, "cohesive_energy_eV_per_atom": 2.91, "band_gap_eV": 0.33, "gap_is_direct": false, "least_direct_gap_eV": 0.36, "density_g_per_cm3": 6.33, "volume_Å3_per_atom": 30.96, "magnetic_order": "none", "formation_energy_with_spin_orbit_eV_per_atom": -0.096, "band_gap_with_spin_orbit_eV": 0.0, "states_at_fermi_level_with_spin_orbit_per_eV_per_atom": 0.001, "dimensions_of_bonding": 2, "is_polar": false, "nearest_neighbours_Å": {"Ge–Te": 2.98, "Sb–Te": 2.99}, "neighbours": {"Ge": "6 Te at 2.98 Å [GeTe₆ octahedron]", "Sb": "6 Te (3 at 2.99 and 3 at 3.17 Å) [SbTe₆ octahedron, angles 84 to 92°]", "Te1": "3 Sb at 2.99 Å", "Te2": "3 Ge at 2.98 Å and 3 Sb at 3.17 Å"}, "lowest_mixture_of_other_formulas": [{"formula": "GeSb6Te10", "space_group": "R-3m", "share_of_atoms": 0.607, "formation_energy_eV_per_atom": -0.123, "structure_is_by_analogy": true}, {"formula": "GeSbTe3", "space_group": "R-3", "share_of_atoms": 0.357, "formation_energy_eV_per_atom": -0.108, "structure_is_by_analogy": true}, {"formula": "Ge", "share_of_atoms": 0.036}], "energy_above_that_mixture_meV_per_atom": 8}, "measured": ["Measured: density 6.467 g/cm³ (stable, layered, calculated from lattice parameters).", "Measured: formation enthalpy -79.14 kJ/mol (layered tetradymite-like, 298 K, silver-saturated, extrapolated from 455-505 K, EMF of galvanic cells).", "Measured: formation enthalpy -79.14 kJ/mol, or -0.1172 eV/atom (layered tetradymite-like, 298 K, silver-saturated, extrapolated from 455-505 K, EMF of galvanic cells)."], "notes_on_the_results": {"notes": ["The values with spin–orbit coupling rest on a further run, with no atom moved. All the others leave it out. The states at the Fermi level that it has with the coupling are averaged over about 0.1 eV, and the mesh of k-points doesn't resolve so few.", "With a gap as narrow as this crystal's, r²SCAN+rVV10 can put the wrong valley lowest, as it does in Ge.", "Through its 6 Te, Ge shares edges with 6 Ge and 6 Sb, and corners with 6 Sb. Through its 6 Te, Sb shares edges with 3 Ge and 6 Sb, and corners with 3 Ge.", "The strongest bonds, judged by their lengths, form layers, and the shortest contact between those is Te–Te at 3.89 Å.", "Another structure of this formula, one from the Materials Project in space group R3m, lies 8 meV per atom above the crystal.", "No moments survive from a start with parallel spins.", "The band gap is indirect, from the zone-boundary point k = (0, 0, 1.5) to a point near k = (0, 0.06, 0.33). At their nearest, the two edges' k-points lie 0.20 Å⁻¹ apart. The least direct gap lies at the zone-boundary point k = (0, 0, 1.5). Here k is in the reciprocal axes of the conventional cell.", "With spin–orbit coupling any gap is at most 0.03 eV."]}, "run_times": {"relaxation_and_ground_state": ["The learned potential PET-MAD, first guess at the structure, which DFT may not use (7 atoms): 16 s on 4 vCPUs (AMD EPYC).", "r²SCAN+rVV10 single point, 2 runs (7 atoms): 4 s (64 k-points) and 5 s (49 k-points, spin-polarised) on 4 vCPUs (AMD EPYC).", "r²SCAN+rVV10 relaxation (7 atoms, 100 k-points, 8 steps): 11 s on 4 vCPUs (AMD EPYC).", "r²SCAN+rVV10 relaxation (7 atoms, 196 k-points, 7 steps): 7 s on 16 vCPUs (Intel Xeon).", "r²SCAN+rVV10 single point with band energies (7 atoms, 121 k-points, bands at 89 k-points): 5 s on 16 vCPUs (AMD EPYC).", "r²SCAN+rVV10 single point with band energies, 2 runs (7 atoms, 121 k-points): 6 s (bands at 29 k-points) and 7 s (bands at 49 k-points) on 4 vCPUs (AMD EPYC).", "r²SCAN+rVV10+SOC single point with band energies (7 atoms, 64 k-points, bands at 9 k-points): 7 s on 16 vCPUs (Intel Xeon).", "r²SCAN+rVV10+SOC single point with density of states (7 atoms, 100 k-points, 800-point k-mesh for the density of states): 20 s on 16 vCPUs (AMD EPYC).", "Together these used 14 vCPU-minutes."]}}